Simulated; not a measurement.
{"formula": "K2CrH2F8", "space_group": "P2_1/c", "property": "infrared spectrum", "method": {"name": "r²SCAN+U (U = 1 eV on Cr), from the harmonic vibrations at Γ and the Born charges, with those charges from Berry phases, and with the electronic permittivity in HSE06", "program": "dft", "known_error": "In our tests of r²SCAN on 200 measured infrared and Raman lines of 41 crystals, half of the frequencies were within 1.6% and nine in ten within 7%, soft ones worst, but no intensity was compared with a measurement; none of those tests was on a magnet."}, "notes": ["In our tests HSE06's electronic permittivity was 5% below the measured one in MnO, and 7 to 25% below PBEsol+U's in four oxides.", "By symmetry, the optical modes are 18Ag + 18Bg, seen in Raman spectra alone; and 20Au + 19Bu, seen in infrared spectra alone.", "Only a few kinds of bond are examined in naming a mode's motion, so it may also stretch others.", "The lines are at their harmonic, transverse frequencies. Stability away from Γ wasn't calculated. Intensities are areas, averaged over directions and for a mole of the formula as it's written. A relative one has the largest as 100, and is null where symmetry forbids the line. Brackets give the direction of the field that is absorbed. Only the main shares of the kinetic energy are given.", "The remaining notes are on the crystal's structure and ground state.", "In our tests on five chlorides and bromides, the gap in r²SCAN with a U was up to 1.5 eV too narrow. We have tested no fluoride, whose gap may be several eV too narrow.", "r²SCAN+U can choose the wrong magnetic order, or give one to a crystal that really has none."], "caution": "Some of these results are doubtful; see the notes after them.", "values": {"infrared_active_lines": 39, "strongest_line_cm-1": 3039, "its_intensity_km_per_mol": 2516, "total_intensity_km_per_mol": 7864, "highest_polar_longitudinal_frequency_cm-1": 3096, "lines": [{"frequency_cm-1": 62, "symmetry": "Au (∥ b)", "relative_intensity": 0, "raman_active": false, "kinetic_energy": "F 73%, Cr 23%"}, {"frequency_cm-1": 64, "symmetry": "Ag", "relative_intensity": null, "raman_active": true, "kinetic_energy": "F 63%, K 36%"}, {"frequency_cm-1": 69, "symmetry": "Bg", "relative_intensity": null, "raman_active": true, "kinetic_energy": "F 87%"}, {"frequency_cm-1": 70, "symmetry": "Au (∥ b)", "relative_intensity": 0, "raman_active": false, "kinetic_energy": "F 70%, Cr 25%"}, {"frequency_cm-1": 71, "symmetry": "Ag", "relative_intensity": null, "raman_active": true, "kinetic_energy": "F 67%, K 32%"}, {"frequency_cm-1": 71, "symmetry": "Bu (⊥ b)", "relative_intensity": 0, "raman_active": false, "kinetic_energy": "F 65%, Cr 24%"}, {"frequency_cm-1": 79, "symmetry": "Ag", "relative_intensity": null, "raman_active": true, "kinetic_energy": "F 97%"}, {"frequency_cm-1": 82, "symmetry": "Bg", "relative_intensity": null, "raman_active": true, "kinetic_energy": "F 86%"}, {"frequency_cm-1": 87, "symmetry": "Bg", "relative_intensity": null, "raman_active": true, "kinetic_energy": "F 97%"}, {"frequency_cm-1": 97, "symmetry": "Au (∥ b)", "relative_intensity": 0, "raman_active": false, "kinetic_energy": "F 48%, K 46%"}, {"frequency_cm-1": 100, "symmetry": "Bu (⊥ b)", "relative_intensity": 0, "raman_active": false, "kinetic_energy": "F 60%, K 28%"}, {"frequency_cm-1": 106, "symmetry": "Ag", "relative_intensity": null, "raman_active": true, "kinetic_energy": "K 81%, F 19%"}, {"frequency_cm-1": 107, "symmetry": "Au (∥ b)", "relative_intensity": 0, "raman_active": false, "kinetic_energy": "K 72%, F 22%"}, {"frequency_cm-1": 110, "symmetry": "Au (∥ b)", "relative_intensity": 0, "raman_active": false, "kinetic_energy": "F 58%, K 37%"}, {"frequency_cm-1": 110, "symmetry": "Bu (⊥ b)", "relative_intensity": 0, "raman_active": false, "kinetic_energy": "F 66%, K 24%"}, {"frequency_cm-1": 113, "symmetry": "Ag", "relative_intensity": null, "raman_active": true, "kinetic_energy": "F 72%, K 28%"}, {"frequency_cm-1": 117, "symmetry": "Bg", "relative_intensity": null, "raman_active": true, "kinetic_energy": "F 73%, K 26%"}, {"frequency_cm-1": 121, "symmetry": "Bg", "relative_intensity": null, "raman_active": true, "kinetic_energy": "K 62%, F 38%"}, {"frequency_cm-1": 124, "symmetry": "Bu (⊥ b)", "relative_intensity": 5, "raman_active": false, "kinetic_energy": "F 49%, K 45%"}, {"frequency_cm-1": 124, "symmetry": "Ag", "relative_intensity": null, "raman_active": true, "kinetic_energy": "K 59%, F 41%"}, {"frequency_cm-1": 125, "symmetry": "Ag", "relative_intensity": null, "raman_active": true, "kinetic_energy": "F 63%, K 35%"}, {"frequency_cm-1": 139, "symmetry": "Bg", "relative_intensity": null, "raman_active": true, "kinetic_energy": "K 78%, F 21%"}, {"frequency_cm-1": 140, "symmetry": "Bu (⊥ b)", "relative_intensity": 5, "raman_active": false, "kinetic_energy": "K 62%, F 35%"}, {"frequency_cm-1": 141, "symmetry": "Au (∥ b)", "relative_intensity": 0, "raman_active": false, "kinetic_energy": "F 68%, K 28%"}, {"frequency_cm-1": 144, "symmetry": "Bu (⊥ b)", "relative_intensity": 0, "raman_active": false, "kinetic_energy": "K 57%, F 41%"}, {"frequency_cm-1": 148, "symmetry": "Au (∥ b)", "relative_intensity": 4, "raman_active": false, "kinetic_energy": "K 73%, F 22%"}, {"frequency_cm-1": 155, "symmetry": "Bg", "relative_intensity": null, "raman_active": true, "kinetic_energy": "F 87%", "motion": "shifts HF groups"}, {"frequency_cm-1": 167, "symmetry": "Ag", "relative_intensity": null, "raman_active": true, "kinetic_energy": "F 80%, K 20%"}, {"frequency_cm-1": 169, "symmetry": "Bg", "relative_intensity": null, "raman_active": true, "kinetic_energy": "K 91%"}, {"frequency_cm-1": 184, "symmetry": "Au (∥ b)", "relative_intensity": 0, "raman_active": false, "kinetic_energy": "F 92%"}, {"frequency_cm-1": 193, "symmetry": "Bu (⊥ b)", "relative_intensity": 0, "raman_active": false, "kinetic_energy": "F 92%"}, {"frequency_cm-1": 194, "symmetry": "Au (∥ b)", "relative_intensity": 0, "raman_active": false, "kinetic_energy": "F 98%"}, {"frequency_cm-1": 196, "symmetry": "Bu (⊥ b)", "relative_intensity": 0, "raman_active": false, "kinetic_energy": "F 89%"}, {"frequency_cm-1": 222, "symmetry": "Au (∥ b)", "relative_intensity": 0, "raman_active": false, "kinetic_energy": "F 97%"}, {"frequency_cm-1": 224, "symmetry": "Bu (⊥ b)", "relative_intensity": 0, "raman_active": false, "kinetic_energy": "F 97%"}, {"frequency_cm-1": 226, "symmetry": "Ag", "relative_intensity": null, "raman_active": true, "kinetic_energy": "F 94%"}, {"frequency_cm-1": 227, "symmetry": "Bg", "relative_intensity": null, "raman_active": true, "kinetic_energy": "F 96%"}, {"frequency_cm-1": 261, "symmetry": "Bu (⊥ b)", "relative_intensity": 0, "raman_active": false, "kinetic_energy": "F 71%, Cr 27%"}, {"frequency_cm-1": 261, "symmetry": "Au (∥ b)", "relative_intensity": 0, "raman_active": false, "kinetic_energy": "F 73%, Cr 25%"}, {"frequency_cm-1": 265, "symmetry": "Ag", "relative_intensity": null, "raman_active": true, "kinetic_energy": "F 98%"}, {"frequency_cm-1": 272, "symmetry": "Bg", "relative_intensity": null, "raman_active": true, "kinetic_energy": "F 99%"}, {"frequency_cm-1": 300, "symmetry": "Bu (⊥ b)", "relative_intensity": 0, "raman_active": false, "kinetic_energy": "F 75%, Cr 24%"}, {"frequency_cm-1": 301, "symmetry": "Au (∥ b)", "relative_intensity": 0, "raman_active": false, "kinetic_energy": "F 76%, Cr 23%"}, {"frequency_cm-1": 320, "symmetry": "Au (∥ b)", "relative_intensity": 2, "raman_active": false, "kinetic_energy": "F 84%"}, {"frequency_cm-1": 322, "symmetry": "Bu (⊥ b)", "relative_intensity": 0, "raman_active": false, "kinetic_energy": "F 87%"}, {"frequency_cm-1": 322, "symmetry": "Ag", "relative_intensity": null, "raman_active": true, "kinetic_energy": "F 100%"}, {"frequency_cm-1": 324, "symmetry": "Bg", "relative_intensity": null, "raman_active": true, "kinetic_energy": "F 100%"}, {"frequency_cm-1": 371, "symmetry": "Ag", "relative_intensity": null, "raman_active": true, "kinetic_energy": "F 97%"}, {"frequency_cm-1": 373, "symmetry": "Bg", "relative_intensity": null, "raman_active": true, "kinetic_energy": "F 97%"}, {"frequency_cm-1": 378, "symmetry": "Au (∥ b)", "relative_intensity": 3, "raman_active": false, "kinetic_energy": "F 94%"}, {"frequency_cm-1": 380, "symmetry": "Bu (⊥ b)", "relative_intensity": 2, "raman_active": false, "kinetic_energy": "F 94%"}, {"frequency_cm-1": 456, "symmetry": "Ag", "relative_intensity": null, "raman_active": true, "kinetic_energy": "F 99%", "motion": "stretches Cr–F"}, {"frequency_cm-1": 468, "symmetry": "Bg", "relative_intensity": null, "raman_active": true, "kinetic_energy": "F 98%", "motion": "stretches Cr–F"}, {"frequency_cm-1": 511, "symmetry": "Ag", "relative_intensity": null, "raman_active": true, "kinetic_energy": "F 100%", "motion": "stretches Cr–F"}, {"frequency_cm-1": 513, "symmetry": "Bg", "relative_intensity": null, "raman_active": true, "kinetic_energy": "F 100%", "motion": "stretches Cr–F"}, {"frequency_cm-1": 532, "symmetry": "Au (∥ b)", "relative_intensity": 17, "raman_active": false, "kinetic_energy": "Cr 53%, F 46%", "motion": "stretches Cr–F"}, {"frequency_cm-1": 543, "symmetry": "Bu (⊥ b)", "relative_intensity": 2, "raman_active": false, "kinetic_energy": "Cr 54%, F 46%", "motion": "stretches Cr–F"}, {"frequency_cm-1": 616, "symmetry": "Ag", "relative_intensity": null, "raman_active": true, "kinetic_energy": "F 100%", "motion": "stretches Cr–F"}, {"frequency_cm-1": 616, "symmetry": "Bg", "relative_intensity": null, "raman_active": true, "kinetic_energy": "F 100%", "motion": "stretches Cr–F"}, {"frequency_cm-1": 619, "symmetry": "Bu (⊥ b)", "relative_intensity": 25, "raman_active": false, "kinetic_energy": "F 56%, Cr 42%", "motion": "stretches Cr–F"}, {"frequency_cm-1": 619, "symmetry": "Au (∥ b)", "relative_intensity": 3, "raman_active": false, "kinetic_energy": "F 57%, Cr 42%", "motion": "stretches Cr–F"}, {"frequency_cm-1": 646, "symmetry": "Bu (⊥ b)", "relative_intensity": 21, "raman_active": false, "kinetic_energy": "F 57%, Cr 43%", "motion": "stretches Cr–F"}, {"frequency_cm-1": 655, "symmetry": "Au (∥ b)", "relative_intensity": 1, "raman_active": false, "kinetic_energy": "F 54%, Cr 41%", "motion": "stretches Cr–F"}, {"frequency_cm-1": 886, "symmetry": "Ag", "relative_intensity": null, "raman_active": true, "kinetic_energy": "H 97%", "motion": "turns HF groups"}, {"frequency_cm-1": 894, "symmetry": "Bu (⊥ b)", "relative_intensity": 13, "raman_active": false, "kinetic_energy": "H 97%", "motion": "turns HF groups"}, {"frequency_cm-1": 904, "symmetry": "Bg", "relative_intensity": null, "raman_active": true, "kinetic_energy": "H 97%", "motion": "turns HF groups"}, {"frequency_cm-1": 923, "symmetry": "Au (∥ b)", "relative_intensity": 9, "raman_active": false, "kinetic_energy": "H 96%", "motion": "turns HF groups"}, {"frequency_cm-1": 925, "symmetry": "Au (∥ b)", "relative_intensity": 7, "raman_active": false, "kinetic_energy": "H 93%", "motion": "turns HF groups"}, {"frequency_cm-1": 928, "symmetry": "Bu (⊥ b)", "relative_intensity": 2, "raman_active": false, "kinetic_energy": "H 95%", "motion": "turns HF groups"}, {"frequency_cm-1": 973, "symmetry": "Ag", "relative_intensity": null, "raman_active": true, "kinetic_energy": "H 97%", "motion": "turns HF groups"}, {"frequency_cm-1": 987, "symmetry": "Bg", "relative_intensity": null, "raman_active": true, "kinetic_energy": "H 96%", "motion": "turns HF groups"}, {"frequency_cm-1": 3038, "symmetry": "Au (∥ b)", "relative_intensity": 88, "raman_active": false, "kinetic_energy": "H 94%", "motion": "stretches H–F"}, {"frequency_cm-1": 3039, "symmetry": "Bu (⊥ b)", "relative_intensity": 100, "raman_active": false, "kinetic_energy": "H 94%", "motion": "stretches H–F"}, {"frequency_cm-1": 3057, "symmetry": "Ag", "relative_intensity": null, "raman_active": true, "kinetic_energy": "H 94%", "motion": "stretches H–F"}, {"frequency_cm-1": 3072, "symmetry": "Bg", "relative_intensity": null, "raman_active": true, "kinetic_energy": "H 94%", "motion": "stretches H–F"}]}, "structure": {"cell": {"a": 5.223, "b": 7.996, "c": 8.448, "beta": 92.1}, "sites": [["K", "4e", 0.4249, 0.1864, 0.7094], ["Cr", "2a", 0, 0, 0], ["H", "4e", 0.1351, 0.6684, 0.0538], ["F", "4e", 0.0916, 0.2258, 0.9632], ["F", "4e", 0.1726, 0.005, 0.1888], ["F", "4e", 0.2973, 0.6087, 0.0623], ["F", "4e", 0.2848, 0.5675, 0.4059]], "relaxed_in": "r²SCAN+U (U = 1 eV on Cr)", "starting_structure": "a calculated one from the Materials Project"}, "ground_state": {"method": "r²SCAN+U", "program": "dft", "energy_above_hull_meV_per_atom": 0, "magnetic_order": "ferromagnetic", "kind_of_order_is_decided_in_this_method": false}, "notes_on_the_results": {"notes": ["The second strongest line, at 3038 cm⁻¹, is 88% as strong as the strongest, so a small error could make them change places.", "The Born charges, as means over directions and each element's atoms, are 1.22 for K, 3.64 for Cr, 0.78 for H and −0.96 for F. A line's dipole needn't follow from the mean Born charges, since their principal values run from 0.36 to 1.58 for H and from −1.88 to −0.55 for F.", "A proton lies in a short hydrogen bond, which harmonic vibrations describe poorly.", "The remaining notes are on the crystal's structure and ground state.", "The magnetic order is undecided, since the lowest states are too close to rank with confidence."]}, "run_times": {"this_property": ["r²SCAN+U finite-difference Γ-point phonons with their ground state (26 atoms, 60 k-points, spin-polarised): 22 min on 16 vCPUs (Intel Xeon).", "r²SCAN+U single point with Berry-phase polarisation, 40 runs (26 atoms, 175 k-points, spin-polarised): 28 s to 2.9 min each on 16 vCPUs, summing to 57 min.", "HSE06 single point (26 atoms, 24 k-points, spin-polarised): 8.5 min on 16 vCPUs (Intel Xeon).", "HSE06 DFPT permittivity and Born charges with their ground state (26 atoms, 24 k-points, further k-points of its own for the field's response, spin-polarised): 12 min on 32 vCPUs (Intel Xeon).", "Together these used 30 vCPU-hours."]}}